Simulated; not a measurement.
{"material": "amorphous Hf₈₀Si₂₀ oxide", "family": "optical oxide films and glasses", "design": {"base": "Hf", "second": "Si", "second_percent": 20, "third": null, "third_percent": 0, "fourth": null, "fourth_percent": 0}, "nominal_atomic_percent": {"Hf": 26.67, "O": 66.67, "Si": 6.67}, "method": "The learned potential PET-MAD-S 1.6 cooled 6 melts of about 102 atoms (starting temperature 3900 to 4400 K) at 87 to 97 K/ps, with its pressure corrected to DFT's, to 45% of their starting temperature, and then to 300 K in a few ps. r²SCAN+rVV10 then relaxed each glass's atoms and volume at 0 K. Springs kept the hot anions from pairing. So fast a quench leaves more disorder than a real glass has, and the composition may really crystallise or unmix. VASP then calculated the cells in r²SCAN+rVV10 at one k-point, without spin. A cell counts as relaxed if no force is over 0.15 eV/Å. A learned potential proposes how the ions follow a strain or a field, and directions in which it slides are pinned. That can leave one cell's modulus a fifth too high. The moduli are Voigt's averages, an upper bound. Neighbours are counted within 1.32 times the cation's usual distance to its three nearest anions, and their means are over the cations. The mean bond length averages each kind of bond's median. The formation energy is from the elements' crystals and molecules, whose runs had their own cutoff and k-meshes, with no correction. The electrons' responses are plain r²SCAN's. The spectrum is of independent electrons on a finer mesh, with the empty bands raised by HSE06's shift. Tauc's line is fitted where α is 30,000 to 200,000 per cm, and no gap is given where it ends well below the cells' lowest transitions. The index is at 633 nm, from ε∞ in a finite field, with that spectrum's dispersion.", "check_against_measurements": {"summary": "Against measurements on dense films and bulk glasses of oxides and oxynitrides, this method's mean error, and its root-mean-square error in a change, were: density 1% low and 5% (45 cases); Young's modulus 18% low and 21% (29 cases); index 1% high and 3% (34 cases); dielectric constant κ 3% low and 37% (76 cases); Tauc gap 13% low and 23% (31 cases, and 1 with no value). Over amorphous materials of all sorts, they were 1% high and 2% for 50 bond lengths, and 1% high and 13% for 53 coordination numbers. No formation energy or thermal conductivity was compared.", "properties": {"density": {"bar": "met", "least_change_taken_as_resolved": "12%"}, "Young's modulus": {"bar": "missed, with an error in a change of 21% (23% among films), against a bar of 11% and 64% for predicting no change", "least_change_taken_as_resolved": "26%"}, "refractive index": {"bar": "missed, with an error in a change of 4.1% among films, against a bar of 3.5% and 19% for predicting no change", "least_change_taken_as_resolved": "7%"}, "dielectric constant κ": {"bar": "missed, with an error in a change of 37% (45% among films), against a bar of 15% and 90% for predicting no change", "least_change_taken_as_resolved": "57%"}, "Tauc gap": {"bar": "missed, with an error in a change of 23%, against a bar of 9% and 39% for predicting no change", "least_change_taken_as_resolved": "26%"}, "mean bond length": {"bar": "missed, with an error in a change of 2.7% among films, against a bar of 2% and 22% for predicting no change", "least_change_taken_as_resolved": "4%"}, "mean coordination number": {"bar": "missed, with an error in a change of 13% (15% among films), against a bar of 10% and 69% for predicting no change", "least_change_taken_as_resolved": "17%"}}}, "density_g_per_cm3": {"mean": 7.994, "standard_error": 0.081, "cells": 6}, "youngs_modulus_gpa": {"mean": 138.71, "standard_error": 6.92, "cells": 5}, "refractive_index": {"mean": 1.981, "standard_error": 0.007, "cells": 4}, "static_dielectric_constant": {"mean": 15.021, "standard_error": 0.411, "cells": 4}, "tauc_gap_ev": {"mean": 5.737, "standard_error": 0.02, "cells": 4}, "mean_coordination": {"mean": 5.828, "standard_error": 0.077, "cells": 6}, "mean_bond_length_angstrom": {"mean": 2.036, "standard_error": 0.005, "cells": 6}, "formation_energy_ev_per_atom": {"mean": -3.559, "standard_error": 0.006, "cells": 6}, "reuss_lower_bound_on_youngs_modulus_gpa": 130.92, "neighbours": {"Hf": {"O": {"number": 6.272, "median_distance_angstrom": 2.101}}, "O": {"Hf": {"number": 2.502, "median_distance_angstrom": 2.101}, "Si": {"number": 0.411, "median_distance_angstrom": 1.636}}, "Si": {"O": {"number": 4.073, "median_distance_angstrom": 1.636}}}, "spectrum": {"note": "Near and below the gap it includes the defect states that so fast a quench leaves.", "photon_energy_ev": [4.7, 5.2, 5.7, 6.2, 6.7, 7.2, 7.7, 8.2, 8.7], "epsilon_2": [0.0, 0.0, 0.038, 0.287, 1.131, 2.486, 3.732, 4.58, 4.726]}, "notes_on_the_results": {"remarks": ["Cell 5 gave no elastic constants. They came out unstable, which this method's noise can cause.", "HSE06's highest filled and lowest empty levels at Γ, which may be a defect's, lie 5.47, 5.70, 5.41, 5.58 eV apart in the cells. It puts the six levels on each side of the gap 1.13 eV further apart, on average, than r²SCAN does.", "Tauc's line is fitted to the cells' mean r²SCAN spectrum of independent electrons, raised by that much, where α is 30,000 to 200,000 cm⁻¹. α first reaches 10,000 cm⁻¹ at 5.90 eV and 100,000 cm⁻¹ at 6.55 eV.", "The cells' own indices are 1.967, 2.000, 1.985, 1.972, and those cells' mean density is 8.046 g/cm³."]}, "run_times": ["melt and quench on the learned potential PET-MAD-S 1.6, 4 runs (99 to 102 atoms): 4,720 to 8,307 s each on 4 vCPUs (AMD EPYC, Intel Xeon).", "r²SCAN+rVV10 relaxation in VASP, 6 runs (99 to 102 atoms): 295 to 596 s each on 16 vCPUs (AMD EPYC).", "r²SCAN response to a field in VASP, 4 runs (99 to 102 atoms): 1,277 to 1,875 s each on 16 vCPUs (AMD EPYC).", "r²SCAN+rVV10 force constants in VASP, 4 runs (99 to 102 atoms): 483 to 808 s each on 16 vCPUs (AMD EPYC, Intel Xeon).", "r²SCAN+rVV10 elastic constants in VASP, 5 runs (99 to 102 atoms): 859 to 2,600 s each on 16 vCPUs (AMD EPYC, Intel Xeon).", "HSE06 levels in VASP, 4 runs (99 to 102 atoms): 155 to 281 s each on 16 vCPUs (AMD EPYC, Intel Xeon).", "r²SCAN optical spectrum in VASP, 4 runs (99 to 102 atoms): 449 to 771 s each on 16 vCPUs (AMD EPYC, Intel Xeon).", "melt and quench on the learned potential PET-MAD-S 1.6 (with VASP's single points, to correct its pressure), 2 runs (102 atoms): 6,279 to 7,161 s each on 4 vCPUs (AMD EPYC).", "r²SCAN+rVV10 elastic constants in VASP, with no result: 1,302 s on 16 vCPUs (AMD EPYC)."]}